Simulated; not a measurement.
{"series": "Exchange of Cp in MnCp2 with a co-reactant, in the gas", "what_changes": "the co-reactant", "about": "These values are gathered from the members' own records, and the series may have further members that aren't given here. A pair of members is compared in the methods that have both. The methods disagree on it if two put it in opposite orders, each by more than any stated margin, and it's otherwise too close to tell if one is within that margin. Signs are counted likewise. A percentage is null where the mean size is within the margin. Agreement between methods doesn't show that they're right.", "quantities": [{"quantity": "the reaction's enthalpy at 298 K, in kJ/mol", "methods_and_checks": ["Single points, in Gaussian bases, on PBE0-D3(BJ) structures, with shared vibrational and spin–orbit terms. CCSD(T) is in a triple-zeta basis, with MP2's correction to quadruple zeta. A member may never have been made. The check that follows covers only the members that are marked as within it. On 30 measured exchange enthalpies (nearly all the mean, per ligand, of replacing all of a centre's halides, methyls or hydrides with HF or water), ωB97M-V is off by a mean of 5 kJ/mol (11%), and passes the marks that were set beforehand."], "members": [{"member": "HF, which leaves F on the centre and gives H–Cp", "note": "The methods disagree on the spin of MnCp2: the doublet is lower in r²SCAN-D4 and ωB97M(2). Every value is for the sextet. ", "ωB97M-V": -12.9, "PBE0-D3(BJ)": -15.1, "r²SCAN-D4": -22.5, "ωB97M(2)": -10.3, "CCSD(T)": -8.5}, {"member": "NH3, which leaves NH2 on the centre and gives H–Cp", "note": "The methods disagree on the spin of MnCp2: the doublet is lower in r²SCAN-D4 and ωB97M(2). Every value is for the sextet. ", "ωB97M-V": 79.9, "PBE0-D3(BJ)": 75.2, "r²SCAN-D4": 72.7, "ωB97M(2)": 79.8, "CCSD(T)": 75.9}, {"member": "H2O, which leaves OH on the centre and gives H–Cp", "note": "The methods disagree on the spin of MnCp2: the doublet is lower in r²SCAN-D4 and ωB97M(2). Every value is for the sextet. ", "ωB97M-V": 39.9, "PBE0-D3(BJ)": 36.5, "r²SCAN-D4": 30.0, "ωB97M(2)": 39.8, "CCSD(T)": 37.4}], "agreement": {"margin": 4.0, "all methods": {"on_each_member's_sign": {"agree": 3, "disagree": 0}, "on_each_pair's_order": {"agree": 3, "disagree": 0}}, "PBE0-D3(BJ) against ωB97M-V": {"on_each_member's_sign": {"agree": 3, "disagree": 0}, "on_each_pair's_order": {"agree": 3, "disagree": 0}, "mean_difference": -3.43, "mean_absolute_difference_as_percent_of_the_mean_size": 7.8, "mean_absolute_difference_in_changes_between_members_as_percent_of_their_mean_size": 2.7}, "r²SCAN-D4 against ωB97M-V": {"on_each_member's_sign": {"agree": 3, "disagree": 0}, "on_each_pair's_order": {"agree": 3, "disagree": 0}, "mean_difference": -8.9, "mean_absolute_difference_as_percent_of_the_mean_size": 20.1, "mean_absolute_difference_in_changes_between_members_as_percent_of_their_mean_size": 2.9}, "ωB97M(2) against ωB97M-V": {"on_each_member's_sign": {"agree": 3, "disagree": 0}, "on_each_pair's_order": {"agree": 3, "disagree": 0}, "mean_difference": 0.8, "mean_absolute_difference_as_percent_of_the_mean_size": 2.1, "mean_absolute_difference_in_changes_between_members_as_percent_of_their_mean_size": 2.9}, "CCSD(T) against ωB97M-V": {"on_each_member's_sign": {"agree": 3, "disagree": 0}, "on_each_pair's_order": {"agree": 3, "disagree": 0}, "mean_difference": -0.7, "mean_absolute_difference_as_percent_of_the_mean_size": 8.2, "mean_absolute_difference_in_changes_between_members_as_percent_of_their_mean_size": 9.1}}}, {"quantity": "the saddle point's enthalpy over the separate reactants at 298 K, in kJ/mol", "methods_and_checks": ["Single points, in Gaussian bases, on PBE0-D3(BJ) structures, with shared vibrational and spin–orbit terms. CCSD(T) is in a triple-zeta basis, with MP2's correction to quadruple zeta. A member may never have been made. The check that follows covers only the members that are marked as within it. A check on 9 measured activation energies (of β-hydride elimination from alkyls of B, Al and Ga, and of the decay of SiH4, Si2H6 and GeH4) missed its marks, as only 5 gave a saddle in PBE0. With ωB97M-V added for such saddles, 9 of the same cases give one, and ωB97M-V is off by a mean of 10 kJ/mol (6.3%), and most on Si2H6, whose saddle lies under its products. Its changes between like molecules are 83% off, and too few are clear for a verdict. Any complex of the two reactants isn't calculated here. Where a Lewis acid meets a base such as NH3 or H2O, the barrier from their complex can be higher by 100 kJ/mol or more."], "members": [{"member": "HF, which leaves F on the centre and gives H–Cp", "note": "The saddle lies below the separate reactants, which first bind to each other. The methods disagree on the spin of MnCp2: the doublet is lower in r²SCAN-D4 and ωB97M(2). Every value is for the sextet. ", "ωB97M-V": -4.7, "PBE0-D3(BJ)": -14.0, "r²SCAN-D4": -27.3, "ωB97M(2)": 1.9, "CCSD(T)": 3.8}, {"member": "NH3, which leaves NH2 on the centre and gives H–Cp", "note": "In enthalpy the saddle lies below the separate products, so parting those takes more than this barrier. The methods disagree on the spin of MnCp2: the doublet is lower in r²SCAN-D4 and ωB97M(2). Every value is for the sextet. ", "ωB97M-V": 73.3, "PBE0-D3(BJ)": 56.3, "r²SCAN-D4": 49.8, "ωB97M(2)": 75.6, "CCSD(T)": 71.3}, {"member": "H2O, which leaves OH on the centre and gives H–Cp", "note": "In enthalpy the saddle lies below the separate products, so parting those takes more than this barrier. The methods disagree on the spin of MnCp2: the doublet is lower in r²SCAN-D4 and ωB97M(2). Every value is for the sextet. ", "ωB97M-V": 35.7, "PBE0-D3(BJ)": 23.2, "r²SCAN-D4": 11.8, "ωB97M(2)": 39.1, "CCSD(T)": 37.2}], "agreement": {"margin": 4.0, "all methods": {"on_each_member's_sign": {"agree": 2, "disagree": 0, "too_close_to_tell": 1}, "on_each_pair's_order": {"agree": 3, "disagree": 0}}, "PBE0-D3(BJ) against ωB97M-V": {"on_each_member's_sign": {"agree": 3, "disagree": 0}, "on_each_pair's_order": {"agree": 3, "disagree": 0}, "mean_difference": -12.9, "mean_absolute_difference_as_percent_of_the_mean_size": 34.1, "mean_absolute_difference_in_changes_between_members_as_percent_of_their_mean_size": 9.9}, "r²SCAN-D4 against ωB97M-V": {"on_each_member's_sign": {"agree": 3, "disagree": 0}, "on_each_pair's_order": {"agree": 3, "disagree": 0}, "mean_difference": -23.3, "mean_absolute_difference_as_percent_of_the_mean_size": 61.6, "mean_absolute_difference_in_changes_between_members_as_percent_of_their_mean_size": 1.7}, "ωB97M(2) against ωB97M-V": {"on_each_member's_sign": {"agree": 2, "disagree": 0, "too_close_to_tell": 1}, "on_each_pair's_order": {"agree": 3, "disagree": 0}, "mean_difference": 4.1, "mean_absolute_difference_as_percent_of_the_mean_size": 10.8, "mean_absolute_difference_in_changes_between_members_as_percent_of_their_mean_size": 5.5}, "CCSD(T) against ωB97M-V": {"on_each_member's_sign": {"agree": 2, "disagree": 0, "too_close_to_tell": 1}, "on_each_pair's_order": {"agree": 3, "disagree": 0}, "mean_difference": 2.67, "mean_absolute_difference_as_percent_of_the_mean_size": 10.6, "mean_absolute_difference_in_changes_between_members_as_percent_of_their_mean_size": 13.5}}}]}